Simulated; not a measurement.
{"formula": "Ti2AlO", "space_group": "P6_3/mmc", "property": "dilute substitutional solute", "of": {"solute": "Bi"}, "method": {"name": "r²SCAN supercell, relaxed in a fixed cell and corrected for its strain", "program": "dft", "known_error": "In pure non-magnetic metals, plain r²SCAN missed 22 measured heats of solution by 0.13 eV on average and up to 0.5, 32 changes of volume by 0.6 Å³ and up to 3.8, with transition metals' the worst, and 18 bindings with a vacancy by 0.07 eV and up to 0.2, and all three heats at saturation were 0.3 to 0.7 eV too high; no compound was checked."}, "notes": ["One atom of Bi took the place of one of Al or Ti or O in a supercell of 96 atoms that repeats every 10.0 Å, and the atoms were relaxed in the fixed cell. Each of three unlike sites was calculated."], "values": {"replaces": "Al", "heat_of_solution_from_its_element_eV": 0.66, "chemical_potential_of_the_replaced_atom_for_that_heat_from_its_element_eV": -0.72, "heat_of_solution_at_saturation_eV": 0.8, "change_of_volume_Å3_per_solute_atom": 7.2}, "structure": {"cell": {"a": 2.892, "c": 14.132}, "sites": [["Ti", "4f", "1/3", "2/3", 0.5937], ["Al", "2c", "1/3", "2/3", 0.25], ["O", "2a", 0, 0, 0]], "relaxed_in": "r²SCAN", "starting_structure": "a calculated one, made by putting other elements into a structure from the Materials Project or the Crystallography Open Database and relaxing it with the learned potential PET-OMat"}, "ground_state": {"method": "r²SCAN", "program": "dft", "energy_above_hull_meV_per_atom": 64, "magnetic_order": "none"}, "notes_on_the_results": {"notes": ["Its heat of solution on Al is 0.66 eV, counted from rhombohedral Bi (space group R-3m). By these energies the host lies above a mixture of other phases, and so can't grow in equilibrium. The conditions that those would set stand in for its growth, and of them the one that favours the solute most is taken, with a chemical potential, counted from the element at 0 K, of −0.72 eV for Al, in equilibrium with solid TiO from the Materials Project, solid Ti₃Al₂O from Alexandria and solid Ti₂O from the Materials Project. The heat would be 2.63 eV on Ti and 7.33 eV on O, in the growth that favours each. So those differences needn't be site preferences. The Bi prefers the site of Al to that of Ti by 2.12 eV where the host is grown poorest in Al or O, and the site of Al to that of Ti by 1.83 eV where it is poorest in Ti. At saturation the heat on Al is 0.80 eV, with chemical potentials, counted from the elements at 0 K, of −0.05 eV for Bi and −0.63 eV for Al, in equilibrium with solid TiO from the Materials Project, solid Ti₃Al₂O from Alexandria, solid Ti₈Bi₉ from the Materials Project and solid Ti₅Bi₄ from Alexandria. That heat depends on how stable solid Ti₃Al₂O and solid Ti₅Bi₄ really are, for which only a predicted structure was used. The higher the heat at saturation, the less dissolves. The host lies 64 meV per atom above its competing phases of other formulas, and is taken as level with them for the chemical potentials, which is a convention: setting them by the host and some of those phases could move a heat by many times that much.", "With the Bi on Al, relaxing moves the nearest atoms: 6 Ti by 0.04 Å outwards; 6 Al by 0.12 Å outwards. The Bi stays on the site, and as nearest neighbours has 6 Ti at 2.81 Å and 6 Al at 3.01 Å. By the cell's stress and the host's bulk modulus, each atom of Bi would swell the crystal by 7.2 Å³, or 56% of a mean atom's volume. For the fixed cell's strain, 0.01 eV has been taken off its energy there. This state has no moments, and no run started with one on the solute.", "On Ti the Bi would change the volume by +12.9 Å³, ends 0.81 Å off the site, and has 3 Al at 2.67 Å, 3 O at 2.90 Å and 6 Ti at 3.01 Å. On O it would change the volume by +31.1 Å³, and has 6 Ti at 2.49 Å and 6 O at 2.97 Å.", "No site between the atoms was calculated. Each cell was relaxed again after the Bi had been pushed 0.3 Å off its place, so that no symmetry could hold it. That gained no more than 0.02 eV. A lower form may still have been missed. Zero-point motion and the entropy of vibrations are left out."]}, "run_times": {"this_property": ["Choice of a supercell: 2 s on 16 vCPUs (Intel Xeon).", "r²SCAN single point, 3 runs (8 atoms, 1,728 k-points): 15 to 36 s each on 4 vCPUs (Intel Xeon), summing to 87 s.", "r²SCAN single point, 6 runs (96 atoms): from 36 s to 3.3 min (both of those: 18 k-points, spin-polarised) on 16 vCPUs, summing to 8.1 min.", "r²SCAN relaxation in a fixed cell, 9 runs (96 atoms, 18 k-points): from 24 s (4 steps) to 3.3 min (5 steps) on 16 vCPUs, summing to 10 min.", "Together these used 4.9 vCPU-hours.", "Its runs, timed or not, include those on the perfect crystal, but not any shared ones behind its elements' energies and its competing phases."]}}